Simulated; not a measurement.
{"formula": "Fr4HfPo4", "space_group": "I-42m", "property": "orbital make-up of the electronic states", "method": {"name": "r²SCAN+rVV10, with Löwdin's projections of the states", "program": "our DFT code", "known_error": "In our tests on 61 crystals, our DFT code and VASP agreed within 0.05 eV on a centre and 1 point on a share nine times in ten, but another choice of orbitals often changes a share by 10 to 60% of itself, and typically moves a centre by 0.1 eV, or by 0.3 for an early metal's d and 0.7 for a metal's p."}, "notes": ["Our DFT code projects the states on free atoms' orbitals, made orthogonal by Löwdin's method, and our own script averages over energy, so counts and shares are approximate.", "A shell's centre is the mean energy of the middle 80% of its filled states, over all its element's atoms, and its marks are the means around their 10% and 90% points. Its count includes its share of the bonds, so a formally empty shell has one too.", "Energies are from the valence-band top, and states are counted down to −17 eV. A shell may have gaps between its marks, so its centre is a mean and needn't be a level. Weight in a distant band can pull a mark far out, and the centre too.", "The shares of the highest filled and the lowest empty state are means over any states that are degenerate with them. Those within 0.3 eV can differ, since a flatter band nearby can outweigh that state.", "These states are calculated without spin–orbit coupling, which would split Hf 5d and Po 6p.", "The remaining notes are on the crystal's structure and ground state.", "Nearly all the compounds of Fr and Po from which the hull is built are copies of like elements' compounds, so a missing competing phase is likelier than usual.", "Without spin–orbit coupling, the gap in r²SCAN+rVV10 of a compound of Pb, Bi or Po can be far wider than the real one, as it is in PbTe and Bi₂Te₃.", "With spin–orbit coupling a gap in r²SCAN+rVV10 is usually too narrow, so it needn't be nearer the real one than the gap without."], "caution": "Some of these results are doubtful; see the notes after them.", "values": {"filled_shells": {"Hf 5d": {"electrons_per_atom": 2.8, "centre_eV": -1.24, "lower_mark_eV": -6.0, "upper_mark_eV": -0.9}, "Po 6p": {"electrons_per_atom": 4.9, "centre_eV": -0.92, "lower_mark_eV": -2.0, "upper_mark_eV": -0.1}}, "shares_within_0.3_eV_of_the_valence_band_top_percent": {"Po 6p": 95, "the rest": 5}, "shares_within_0.3_eV_of_the_conduction_band_bottom_percent": {"Hf 5d": 11, "Po 6p": 1, "the rest": 88}, "shares_of_the_highest_filled_state_percent": {"Po 6p": 96, "the rest": 4}, "shares_of_the_lowest_empty_state_percent": {"the rest": 100}}, "structure": {"cell": {"a": 7.912, "c": 15.771}, "sites": [["Fr", "8i", 0.1968, 0.1968, 0.3572], ["Hf", "2a", 0, 0, 0], ["Po", "8i", 0.2029, 0.2029, 0.1044]], "relaxed_in": "r²SCAN+rVV10", "starting_structure": "a guess, made by putting other elements into another crystal's structure, with its cell estimated from like compounds, by learned potentials and a fit to DFT's volumes"}, "ground_state": {"method": "r²SCAN+rVV10", "program": "our DFT code", "energy_above_hull_meV_per_atom": 0, "magnetic_order": "none"}, "notes_on_the_results": {"notes": ["The rest of the states lies in shells that aren't named, such as most elements' outer s, or in no orbital, as between the atoms. At the conduction-band bottom it is so large that the named shells are a poor description. Most metals' empty p shells aren't projected on, so their neighbours' counts and shares take in part of that weight."]}, "run_times": {"this_property": ["Our DFT code, r²SCAN+rVV10 single point with density of states (9 atoms, 4×4×4 k-mesh, 8×8×8 k-mesh for the density of states): 3.9 min on 16 vCPUs (Intel Xeon)."]}}